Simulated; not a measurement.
{"formula": "LiCo(SeO4)2", "space_group": "C2/m", "property": "effective masses", "method": {"name": "r²SCAN+U without spin–orbit coupling or phonons, as the bare bands' conductivity masses, averaged over each edge's carriers at 300 K", "program": "The DFT code and BoltzTraP2 26.3.1"}, "notes": ["A carrier's mass is the harmonic mean over directions.", "The distance to the next band is the least at one k-point, among the states within 0.1 eV of the edge.", "The masses are averaged over magnetic domains.", "The moments are held in their order, which a real crystal may have lost at 300 K. Another order, even of nearly the same energy, can halve or double a heavy mass.", "Values are capped at 50 mₑ. A heavier mass is only rough, and the interpolation's noise can make it far too light.", "These masses can depend strongly on the U, and with the same U two codes differed by a quarter in one of our tests. Real carriers in such a crystal may hop as small polarons, which are left out.", "The remaining notes are on the crystal's structure and ground state.", "In our tests on oxides, the gap in r²SCAN with a U missed measured ones by 0.5 eV on average, and was about as often too wide as too narrow.", "r²SCAN+U can choose the wrong magnetic order, or give one to a crystal that really has none."], "caution": "Some of these results are doubtful; see the notes after them.", "values": {"electron_mass_mₑ": 8.2, "electron_masses_by_direction_mₑ": {"along a": 4.3, "along b": 7.9, "along c": "over 50"}, "electron_density_of_states_mass_mₑ": 9.5, "effective_density_of_conduction_states_at_300_K_per_cm3": 7.4e+20, "distance_to_the_next_conduction_band_of_its_spin_eV": 0.31, "hole_mass_mₑ": 3.7, "hole_masses_by_direction_mₑ": {"along b": 1.6, "at 19° from [101]": 6.7, "at 6° from [10−1]": 21}, "hole_density_of_states_mass_mₑ": 8.1, "effective_density_of_valence_states_at_300_K_per_cm3": 5.8e+20, "distance_to_the_next_valence_band_of_its_spin_eV": 0.12}, "structure": {"cell": {"a": 8.104, "b": 5.437, "c": 6.488, "beta": 91.59}, "sites": [["Li", "2a", 0, 0, 0], ["Co", "2c", 0, 0, 0.5], ["Se", "4i", 0.3486, 0, 0.2614], ["O", "4i", 0.2379, 0, 0.4731], ["O", "4i", 0.2424, 0, 0.0496], ["O", "8j", 0.0284, 0.2536, 0.7269]], "relaxed_in": "r²SCAN+U (U = 2.3 eV on Co)", "starting_structure": "a calculated one, made by putting other elements into a structure from the Materials Project or the Crystallography Open Database and relaxing it with the learned potential PET-OMat"}, "ground_state": {"method": "r²SCAN+U", "program": "dft", "energy_above_hull_meV_per_atom": 31, "magnetic_order": "antiferromagnetic", "kind_of_order_is_decided_in_this_method": false}, "notes_on_the_results": {"notes": ["Electrons: 4.32 mₑ along a, 7.89 along b and 140 along c, with a harmonic mean of 8.21. Their density-of-states mass, with all bands and valleys, is 9.53 mₑ. At the edge's own wavevector, the next band of its spin lies 0.44 eV higher. Among the states within 0.1 eV of the edge, that vertical distance falls to about 0.31 eV.", "The gap of these bands, 1.17 eV, is well under HSE06's, 2.53, but HSE06 can overstate the gaps of such compounds, so either may be the nearer.", "The magnetic cell is twice as large as the crystal's primitive cell. That folds the bands, so the next band can be the same one, brought from another wavevector."], "on_the_method": {"known_error": "We have no test on magnets or on bands as narrow as its electrons' and holes', whose masses depend strongly on the functional and the U, and whose real carriers often hop as small polarons."}}, "run_times": {"this_property": ["r²SCAN+U single point with band energies, 5 runs (24 atoms, 140 k-points, spin-polarised): from 21 s (bands at 101 k-points) to 1.7 min (bands at 302 k-points) on 16 vCPUs, summing to 5.2 min.", "BoltzTraP2, band interpolation and Boltzmann transport (24 atoms, 12 bands, 627 irreducible k-points): 11 s on 4 vCPUs (AMD EPYC).", "Together these used 84 vCPU-minutes."]}}